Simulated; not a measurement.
{"formula": "La2SiO5", "space_group": "C2/c", "property": "point defect", "of": {"defect": "O vacancy", "site": ["O", "4e", 0, 0.248, 0.25]}, "method": {"name": "r²SCAN supercell at one k-point, searched from several starting structures in PBEsol, corrected for its size, and set against HSE06's band edges", "program": "VASP 6.6.1, with our DFT code for the band edges and the permittivity, and pydefect 0.10.1 for the correction", "known_error": "Seven anion vacancies' levels were 0.6 eV from measured ones on average; formation energies were 0.5 eV off for Schottky and Frenkel pairs, nearly all in halides, and a like calculation of neutral oxygen vacancies was 0.8 eV off."}, "notes": ["The remaining notes are on the crystal's structure and ground state.", "The gap in r²SCAN is typically 20 to 30% too narrow, by our tests."], "caution": "Some of these results are doubtful; see the notes after them.", "structure": {"cell": {"a": 11.433, "b": 11.853, "c": 11.655, "beta": 98.8}, "sites": [["La", "8f", 0.0253, 0.1383, 0.4294], ["La", "8f", 0.1411, 0.3571, 0.9302], ["La", "8f", 0.1915, 0.3327, 0.2575], ["Si", "4e", 0, 0.8725, 0.25], ["Si", "8f", 0.1683, 0.4023, 0.5595], ["O", "4e", 0, 0.248, 0.25], ["O", "8f", 0.0217, 0.0514, 0.637], ["O", "8f", 0.0595, 0.3123, 0.5389], ["O", "8f", 0.1155, 0.2077, 0.7898], ["O", "8f", 0.1293, 0.4818, 0.1197], ["O", "8f", 0.1659, 0.22, 0.0767], ["O", "8f", 0.2047, 0.4439, 0.4344], ["O", "8f", 0.2159, 0.1567, 0.3661]], "relaxed_in": "r²SCAN", "starting_structure": "a calculated one from the Materials Project"}, "values": {"host_band_gap_eV": 5.57, "stable_charges": [2, 1, 0], "further_charges_may_be_stable": true, "transition_levels": [{"charges": "+2/+1", "above_valence_band_eV": 3.6, "below_conduction_band_eV": 1.97}, {"charges": "+1/0", "above_valence_band_eV": 3.63, "below_conduction_band_eV": 1.94}], "formation_energy_with_fermi_level_at_valence_band_top_eV": {"+2": -6.11, "+1": -2.51, "0": 1.12}, "formation_energy_with_fermi_level_in_mid_gap_eV": -0.54, "growth_for_these_energies": {"favours_the_defect": "most", "chemical_potentials_from_elements_at_0_K_eV": {"O": -4.89}, "in_equilibrium_with": ["the phases into which the crystal would decompose, in its place", "solid La₄SiO₈ (structure by analogy)", "solid La₂Si₂O₇ from the Materials Project", "solid LaSi₂ from the Materials Project"]}, "opposite_growth": {"chemical_potentials_from_elements_at_0_K_eV": {"O": -1.1}, "in_equilibrium_with": ["the phases into which the crystal would decompose, in its place", "O₂ gas at 1000 K and 1 bar"], "adds_to_formation_energy_eV": 3.79}, "unpaired_electrons": {"+2": 0, "+1": 1, "0": 0}, "capture_of_a_carrier": {"charge_before": 1, "captures": "hole", "zero_phonon_line_eV": 3.6, "relaxation_energy_eV": 1.12, "mean_phonon_energy_meV": 46, "huang_rhys_factor": 24.4, "classical_barrier_to_nonradiative_capture_eV": 1.37, "emission_peak_if_radiative_eV": 2.48, "emission_width_at_300_K_eV": 0.63}}, "ground_state": {"method": "r²SCAN", "program": "our DFT code", "energy_above_hull_meV_per_atom": 76, "magnetic_order": "none"}, "notes_on_the_results": {"notes": ["Charges from +2 to 0 were calculated, in a supercell of 96 atoms whose images lie 11.4 Å apart. There, at one mean-value k-point, away from Γ, VASP relaxed nine defect structures with PBEsol, and then, with r²SCAN, the best at each charge that the defect held. A relaxation stops, often at its first step in the second functional, once it is predicted to gain under 4 meV more in the first or 8 meV in the second, and that gain is counted. One that runs out of steps may have up to 50 meV left. The size correction (after Kumagai and Oba) uses a static permittivity of 11.6 to 15.0 by axis. Of three sites it is on the one that is lowest at a charge of +2, by 0.26 and 1.70 eV in PBEsol. Its other charges were started only there, and on another site its levels may differ. Of the eight sites that O has, only three were calculated.", "Aligned by the mean electrostatic potential, HSE06's valence-band top lies 0.71 eV below r²SCAN's, and its conduction-band bottom 0.34 eV above r²SCAN's, whose gap is 4.51 eV with the supercell's settings. Unless it is said below, a deep level stays put while those edges move, so its depth changes by that edge's shift.", "At a charge of +2, its 4 nearest La (at first 2.40 to 2.44 Å away) move about 0.35 Å outwards, and its 2 nearest O (at first 2.84 Å away) move about 0.25 Å inwards. At a charge of +1, with one unpaired electron and 85% of the atoms' spin on four La, its 4 nearest La (at first 2.40 to 2.44 Å away) move about 0.15 Å outwards, and its 2 nearest O (at first 2.84 Å away) move about 0.1 Å inwards. At a charge of 0, one O atom nearby moves 2.7 Å, into the empty site (so that the vacancy is then on that atom's site), and then has 4 La at 2.38 to 2.46 Å.", "These energies put the crystal 42 meV per atom above its competing phases of other formulas, so it is taken as level with them, which narrows the chemical potentials' range or fixes them.", "At a charge of +1 the defect can capture a hole from the valence-band top, which frees 3.60 eV. The atoms then move, by 5.5 amu^½ Å in mass-weighted distance, and give 1.12 eV to phonons, so the emission peaks at 2.48 eV. Of that relaxation, 0.40 eV is the correction for the cell's size, mostly for the ions' polarisation beyond it. The motion and its forces are only those within the cell. By the forces that set off that motion, the phonons' mean energy is 46 meV, and so the Huang–Rhys factor is 24. That makes the band 0.53 eV wide at half its height in the cold, and 0.63 eV at 300 K. The two states' parabolas cross 1.4 eV up, which is the classical barrier to capture without light. Any error in HSE06's gap passes into these energies. Stiff modes rule the phonons' mean energy, so the Huang–Rhys factor is a lower bound. The hole is taken from its band's edge, though by this method it first traps itself in this crystal, by 0.63 eV, which would lower the zero-phonon line by as much. In our tests in GaN, this method's emission peaks were 0.15 to 0.9 eV too low.", "At a charge of +2 at least one starting structure didn't settle, or rearranged the whole cell, and is left out. Much of the conduction-band bottom lies on La, whose 4f levels r²SCAN misplaces, so the defect's levels are less sure than usual. No run was made at a negative charge, since the search stops where PBEsol shows no level of the defect's own for more electrons, so such a state isn't ruled out.", "O₂ is taken as no richer than at 1000 K and 1 bar, and all else is at 0 K. With the Fermi level less than 3.06 eV above the valence-band top its energy is below zero, so it would form until it had pushed the Fermi level back.", "The charge +1 is stable by only 0.02 eV, which is within this method's error, so it may not be stable at all. At a charge of 0 the vacancy has moved from the site that is named to a neighbouring one, which may be of another kind. Only the nearest neighbours are listed, so longer bonds may be left out. HSE06 often makes so wide a gap too narrow, by a few tenths of an eV or, in the widest, by over 2 eV, so levels may lie further from one edge or both than is given, and one just inside the true gap may be missed. The edges' error also passes into the formation energies of charged states, and of those with a shallow or localised carrier.", "The remaining notes are on the crystal's structure and ground state.", "The crystal lies 76 meV per atom above another structure of this formula, one from the Materials Project in space group P2_1/c."]}, "run_times": {"this_property": ["Our DFT code, r²SCAN single point (48 atoms, 16 k-points): 11 s on 16 vCPUs (AMD EPYC).", "Our DFT code, HSE06 single point (48 atoms, 8 k-points): 3.7 min on 32 vCPUs (AMD EPYC).", "Our DFT code, r²SCAN single point with band energies (48 atoms, 30 k-points, bands at 4 k-points): 18 s on 16 vCPUs (AMD EPYC).", "Our DFT code, r²SCAN DFPT Γ-point phonons, permittivity and Born charges with their ground state (48 atoms, 16 k-points, further k-points of its own for the field's response): 2.8 min on 16 vCPUs (AMD EPYC).", "pydefect, finite-size charge corrections, 11 runs: 2 to 3 s each on 4 vCPUs, summing to 30 s.", "Its runs, timed or not, include those on the perfect crystal, and any on an element, but not those behind its hull of competing phases."]}}